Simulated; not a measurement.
{"formula": "Y3AlO6", "space_group": "R-3", "property": "lattice thermal conductivity", "of": {"temperature_K": 600}, "method": {"name": "the phonons' Boltzmann equation with three-phonon, four-phonon and isotope scattering, and wave-like tunnelling between branches, on forces from r²SCAN", "program": "The DFT code, phono3py 4.13 and FourPhonon 1.3, with our own scripts for the force constants", "known_error": "In our test of r²SCAN near 300 K on 44 crystals that are bonded in three dimensions, it lay typically 13% above single crystals' measured values and 50% above polycrystals', and one in ten was off by a factor of 2."}, "notes": ["The crystal is taken as perfectly ordered, and any mixing of its elements on one kind of site, as in a solid solution, would usually lower the conductivity, and greatly if their masses differ widely.", "The conductivity is a mean over directions, for the perfect lattice as it is at 0 K, whether or not that survives to this temperature.", "The force constants were fitted to the forces in 70 randomly displaced supercells, with Born charges found by perturbation theory with r²SCAN.", "The strongest bonds set the cubic forces' share, which says little of a loosely held atom.", "The carriers' medians are weighted by the heat that each mode carries, and that of the free path needn't be the product of the other two. These medians follow whichever modes still carry the heat, so more scattering can raise them.", "Branches are counted from the lowest at each wavevector.", "The phonons' mesh has 375 wavevectors, and a listed mode's share of the heat is that of all its equivalent wavevectors together. The modes nearest Γ also stand for the longer waves that the mesh misses, so their shares, and those of the lowest frequencies, depend on the mesh.", "Tunnelling between branches is in the conductivity, and is left out of the shares of the heat and of the medians.", "An element's sites are numbered in the order in which the structure lists them.", "Wavevectors q are in the reciprocal axes of the conventional cell.", "The remaining notes are on the crystal's structure and ground state.", "The gap in r²SCAN is typically 20 to 30% too narrow, by our tests."], "values": {"conductivity_W_per_m_K": 4.6, "conductivity_by_axis_W_per_m_K": {"a": 4.8, "b": 4.8, "c": 4.2}, "isotopically_pure_conductivity_W_per_m_K": 4.6, "conductivity_in_100_nm_grains_W_per_m_K": 3.5, "conductivity_by_axis_within_one_100_nm_grain_W_per_m_K": {"a": 3.7, "b": 3.7, "c": 3.1}, "frequency_below_which_heat_is_carried_in_100_nm_grains_cm-1": {"50%": 80, "90%": 208}, "percent_of_heat_by_the_lowest_three_branches_in_100_nm_grains": 70, "lattice_thermal_diffusivity_mm2_per_s": 1.6, "isochoric_heat_capacity_MJ_per_m3_K": 2.96, "heat_carriers": {"median_free_path_nm": 27, "median_speed_km_per_s": 3.5, "median_lifetime_ps": 6.9, "percent_of_heat_capacity_that_carries_half_the_heat": 0.54}, "frequency_below_which_heat_is_carried_cm-1": {"50%": 73, "90%": 185}, "percent_of_heat_by_frequency_cm-1": {"0 to 50": 27, "50 to 75": 26, "75 to 100": 18, "100 to 125": 9, "125 to 150": 5, "150 to 175": 4, "175 to 200": 3, "200 to 225": 2, "225 to 250": 1, "over 250": 5}, "percent_of_heat_by_branch": {"1": 23, "2": 30, "3": 25, "4": 3, "5": 2, "6": 1, "7 to 60": 16}, "modes_that_carry_the_most_heat": [{"branch": 3, "at": "q = (1/5, 0, 0)", "equivalent_wavevectors": 6, "frequency_cm-1": 63, "speed_km_per_s": 7.4, "lifetime_ps": 10, "percent_of_heat": 7.1}, {"branch": 2, "at": "q = (1/5, 0, 0)", "equivalent_wavevectors": 6, "frequency_cm-1": 37, "speed_km_per_s": 4.3, "lifetime_ps": 25, "percent_of_heat": 6.1}, {"branch": 3, "at": "q = (0, 1/5, 1/5)", "equivalent_wavevectors": 6, "frequency_cm-1": 76, "speed_km_per_s": 7.1, "lifetime_ps": 9.4, "percent_of_heat": 4.9}, {"branch": 1, "at": "q = (1/5, 0, 1/5)", "equivalent_wavevectors": 6, "frequency_cm-1": 37, "speed_km_per_s": 3.5, "lifetime_ps": 24, "percent_of_heat": 3.1}, {"branch": 2, "at": "q = (1/5, 0, 1/5)", "equivalent_wavevectors": 6, "frequency_cm-1": 44, "speed_km_per_s": 4.3, "lifetime_ps": 17, "percent_of_heat": 3.1}, {"branch": 3, "at": "q = (1/5, 0, 1/5)", "equivalent_wavevectors": 6, "frequency_cm-1": 74, "speed_km_per_s": 6.9, "lifetime_ps": 6.1, "percent_of_heat": 3.0}, {"branch": 3, "at": "q = (0, 0, 1/5)", "equivalent_wavevectors": 2, "frequency_cm-1": 41, "speed_km_per_s": 6.4, "lifetime_ps": 22, "percent_of_heat": 2.9}, {"branch": 1, "at": "q = (1/5, 0, 0)", "equivalent_wavevectors": 6, "frequency_cm-1": 28, "speed_km_per_s": 3.3, "lifetime_ps": 20, "percent_of_heat": 2.8}], "heat_capacity_weighted_anharmonic_linewidth_percent_of_frequency": 3.8, "cubic_forces_at_classical_thermal_displacements_percent_of_harmonic": 18, "four_phonon_percent_of_heat_carrying_phonons_scattering": 4, "tunnelling_percent_of_conductivity": 16}, "structure": {"cell": {"a": 9.245, "c": 10.576}, "sites": [["Y", "18f", 0.042, 0.2681, 0.2023], ["Al", "3a", 0, 0, 0], ["Al", "3b", 0, 0, 0.5], ["O", "18f", 0.0273, 0.1809, 0.8911], ["O", "18f", 0.0284, 0.1955, 0.4033]], "relaxed_in": "r²SCAN", "starting_structure": "a calculated one from the Materials Project"}, "ground_state": {"method": "r²SCAN", "program": "dft", "energy_above_hull_meV_per_atom": 59, "magnetic_order": "none"}, "notes_on_the_results": {"notes": ["The conductivity would be 4% higher without four-phonon scattering, and unchanged in the relaxation-time approximation.", "Our own correction for the longest sound waves, which phono3py's mesh samples poorly, gives 14% of the conductivity.", "The grains' walls are taken to scatter every phonon. The conductivity in grains includes 0.73 W/(m K) of tunnelling, which was calculated again with the walls' scattering added to the modes' widths. The values by axis within one grain include tunnelling.", "Tunnelling isn't calculated again for the mean values without four-phonon scattering and with one isotope of each element, but is held at 0.73 W/(m K).", "By the fitted force constants, the lowest optical mode at Γ is 121 cm⁻¹, with 83% of its kinetic energy on Y and 14% on O; and the lowest mode of the waves that double the cell, at q = (1/2, 0, 1/2), is 85 cm⁻¹, with 77% of its kinetic energy on Y and 18% on O (14% on O2). A mode can be low because its atoms are heavy, so these shares needn't show which atom is held most loosely.", "A separate calculation of its harmonic spectrum, by frozen waves, found no imaginary mode at its own wavevectors.", "The remaining notes are on the crystal's structure and ground state.", "Another structure of this formula, one from the Materials Project in space group Cmc2_1, lies 43 meV per atom below the crystal."]}, "run_times": {"this_property": ["Drawing of randomly displaced supercells: 2 s on 4 vCPUs (Intel Xeon).", "r²SCAN single point, 68 runs: from 8 s (100 atoms, 4 k-points) to 28 s (100 atoms, 2×2×2 k-mesh) on 16 vCPUs (AMD EPYC), summing to 16 min.", "r²SCAN single point, 6 runs (60 atoms, 4 k-points): 15 to 20 s each on 4 vCPUs (AMD EPYC), summing to 1.7 min.", "r²SCAN DFPT permittivity and Born charges with their ground state (20 atoms, 54 k-points, further k-points of its own for the field's response): 11 s on 16 vCPUs (AMD EPYC).", "phono3py and FourPhonon, phonon Boltzmann transport with three-phonon scattering and randomly sampled four-phonon processes, after a fit of force constants to given forces (20 atoms, 375 three-phonon q-points): 3.4 min on 16 vCPUs (AMD EPYC).", "Together these used 5.3 vCPU-hours."]}}